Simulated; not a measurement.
{"formula": "Bi3InO7", "space_group": "C222_1", "property": "spin–orbit splittings at the band edges", "method": {"name": "r²SCAN with spin–orbit coupling", "program": "dft", "known_error": "In our tests on 11 semiconductors with no atom heavier than tellurium, r²SCAN's split-off energies were typically 5% under the measured ones (in Carrier and Wei, arXiv:cond-mat/0403409), while its gaps are usually too narrow, and its spin splittings have had only one test against measurement (Sakano et al., arXiv:1205.3005)."}, "notes": ["The bands, and so the gap, were made self-consistent with spin–orbit coupling, with no atom moved.", "Coordinates of k are in the reciprocal axes of the conventional cell.", "The remaining notes are on the crystal's structure and ground state.", "The gap of an oxide of Zn, Cd, In or tetravalent Sn in r²SCAN is often half the real one."], "values": {"r²SCAN_gap_without_the_coupling_eV": 0.22, "r²SCAN_gap_with_the_coupling_eV": 0.23, "valence_top_at": "near k = (0.1, 0.01, 0.01)", "conduction_bottom_at": "near k = (0.57, 0.03, 0.43)", "valence_spin_splitting_meV": 1, "valence_spin_splitting_coefficient_α_eV_Å": "under 0.05", "conduction_spin_splitting_meV": 17}, "structure": {"cell": {"a": 7.806, "b": 10.663, "c": 7.648}, "sites": [["Bi", "4a", 0.0421, 0, 0], ["Bi", "8c", 0.231, 0.2653, 0.765], ["In", "4a", 0.5083, 0, 0], ["O", "4b", 0, 0.1488, 0.25], ["O", "4b", 0, 0.5913, 0.25], ["O", "4b", 0, 0.8502, 0.25], ["O", "8c", 0.1988, 0.357, 0.04], ["O", "8c", 0.2182, 0.3849, 0.4471]], "relaxed_in": "r²SCAN", "starting_structure": "a calculated one from the Alexandria database"}, "ground_state": {"method": "r²SCAN", "program": "dft", "energy_above_hull_meV_per_atom": 87, "magnetic_order": "none"}, "notes_on_the_results": {"notes": ["Without the coupling, neither edge is a threefold level that lies clear of the other bands, so no split-off energy is given.", "Spins at the valence edge: the band's two branches lie 1.0 meV apart. The edge lies 0.080 Å⁻¹ from Γ, where time reversal makes them meet, and under 1 meV higher than the band there. Near Γ they have no splitting that is linear in k, or one with a coefficient under 0.05 eV Å. The fit gives about 0.040, which is too small to be resolved here.", "Spins at the conduction edge: the band's two branches lie 17 meV apart, with their spins roughly along [1 0 0]. The edge is a valley away from the k-points at which time reversal makes them meet, so it has no linear coefficient.", "The remaining notes are on the crystal's structure and ground state.", "The crystal lies 87 meV per atom above another structure of this formula, one from our own calculations in space group Ima2."]}, "run_times": {"this_property": ["r²SCAN+SOC single point with band energies (22 atoms, 48 k-points, with a search for the band edges over many further k-points): 98 s on 16 vCPUs (AMD EPYC)."]}}